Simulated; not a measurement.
{"formula": "Sr4Zn3Si", "space_group": "Pmm2", "property": "plasma frequency and Fermi velocity", "method": {"name": "r²SCAN", "program": "The DFT code and BoltzTraP2 26.3.1", "known_error": "In our tests on 28 metals, its plasma frequencies missed the measured ones by 13% in the median and were mostly too high, most of all in the magnets Fe and FeSn, at 1.7 and 2.6 times the measured."}, "notes": ["BoltzTraP2 interpolated the bands from 392 irreducible k-points. The sums over the Fermi surface are at 300 K, without spin–orbit coupling. The plasma frequency is Drude's, unscreened. All electrons are taken to have one mean free path λ, which isn't calculated. Correlations that make electrons heavier are left out."], "values": {"plasma_frequency_eV": 2.65, "rms_fermi_velocity_1e5_m_per_s": 3.59, "resistivity_times_mean_free_path_1e-16_ohm_m2": 27.8, "lowest_plasma_frequency_eV": 1.25, "highest_plasma_frequency_eV": 3.38, "resistivity_times_mean_free_path_along_best_axis_1e-16_ohm_m2": 18.3, "resistivity_times_mean_free_path_along_worst_axis_1e-16_ohm_m2": 107}, "structure": {"cell": {"a": 4.406, "b": 4.677, "c": 11.894}, "sites": [["Sr", "1a", 0, 0, 0], ["Sr", "1b", 0, 0.5, 0.4958], ["Sr", "1c", 0.5, 0, 0.2712], ["Sr", "1d", 0.5, 0.5, 0.7915], ["Zn", "1a", 0, 0, 0.6975], ["Zn", "1b", 0, 0.5, 0.1884], ["Zn", "1c", 0.5, 0, 0.5913], ["Si", "1d", 0.5, 0.5, 0.0732]], "relaxed_in": "r²SCAN", "starting_structure": "a calculated one from the Alexandria database"}, "ground_state": {"method": "r²SCAN", "program": "dft", "energy_above_hull_meV_per_atom": 35, "magnetic_order": "none"}, "notes_on_the_results": {"notes": ["The plasma frequency is 3.38 eV along a, 2.85 along b and 1.25 along c, with a root mean square of 2.65. On their own k-mesh, these sums have 0.64 states per eV and atom at the Fermi level.", "The resistivity times λ is 18.3 × 10⁻¹⁶ Ω m² along a, 22.7 along b and 107 along c, with a harmonic mean of 27.8."]}, "run_times": {"this_property": ["r²SCAN single point with band energies (8 atoms, 196 k-points, bands at 64 k-points): 32 s on 4 vCPUs (AMD EPYC).", "r²SCAN single point with band energies, 4 runs (8 atoms, 196 k-points): from 12 s (bands at 158 k-points) to 20 s (bands at 320 k-points) on 16 vCPUs (AMD EPYC), summing to 70 s.", "BoltzTraP2, band interpolation and Boltzmann transport, 3 runs (8 atoms, 6 bands): from 3 s (64 irreducible k-points) to 5 s (392 irreducible k-points) on 4 vCPUs (AMD EPYC), summing to 11 s.", "Together these used 22 vCPU-minutes."]}}